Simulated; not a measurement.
{"formula": "HfZr2", "space_group": "Cmcm", "property": "Bader charges", "method": {"name": "r²SCAN, with Bader's analysis of the density", "program": "our DFT code", "known_error": "In our tests on over 100 crystals, our DFT code's and VASP's mean charges of an element differed by 0.01 e in the median, and by about 0.3 e at most, in perchlorates, where our DFT code's match a calculation with all the electrons."}, "notes": ["Sites are numbered by element in the order of the structure's list, and are given only where an element's atoms differ by 0.05 e or more.", "A Bader charge is not an oxidation state: in a salt it's usually smaller, and in an alloy it also counts how the atoms share the space.", "Our own script averages the atoms' charges, and gives any maximum of the density on a bond between two like atoms of a non-metal or metalloid to those atoms.", "Electrons between the atoms, as in an electride, count as an atom's unless the density has a maximum there.", "The values leave out spin–orbit coupling."], "structure": {"cell": {"a": 3.233, "b": 16.798, "c": 5.107}, "sites": [["Hf", "4c", 0, 0.055, 0.25], ["Zr", "4c", 0, 0.3911, 0.25], ["Zr", "4c", 0, 0.7208, 0.25]], "relaxed_in": "r²SCAN", "starting_structure": "a calculated one from the Open Quantum Materials Database"}, "values": {"mean_charges_e": {"Hf": -0.4, "Zr": 0.2}, "charges_of_unlike_sites_e": {"Zr1": 0.36, "Zr2": 0.04}, "mean_basin_volumes_Å3": {"Hf": 25.2, "Zr": 22.0}}, "ground_state": {"method": "r²SCAN", "program": "our DFT code", "energy_above_hull_meV_per_atom": 38, "magnetic_order": "none"}, "notes_on_the_results": {"notes": ["The remaining notes are on the crystal's structure and ground state.", "The crystal lies 38 meV per atom above another structure of this formula, one from OQMD in space group P6/mmm."]}, "run_times": {"this_property": ["Our DFT code, r²SCAN single point with Bader charges (6 atoms, 630 k-points): 38 s on 4 vCPUs (AMD EPYC)."]}}